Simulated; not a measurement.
{"formula": "KAuS", "space_group": "Cmcm", "property": "Seebeck coefficient against doping and temperature", "of": {"carriers": "holes"}, "method": {"name": "Boltzmann equation at a constant relaxation time, on HSE06's bands with spin–orbit coupling, as our own script fitted them to its levels and r²SCAN's", "program": "The DFT code and BoltzTraP2 26.3.1", "known_error": "In our only tests with gaps over 1 eV in r²SCAN, on three oxides and TiCoSb, whose gaps reach 2.2 eV, it fell short of all 14 measured coefficients, typically by a third."}, "notes": ["BoltzTraP2 interpolated the bands from 231 k-points that symmetry leaves distinct, and misses further points near the edges by about 1 meV.", "Each mass is that of one parabolic band with as many holes and the same conductivity or Seebeck coefficient.", "The values without an axis are for grains of all orientations side by side.", "While one sign of carrier conducts, the coefficient depends on how the relaxation time changes with energy, and not on its length. The second set of values has scattering in proportion to the density of states, which in doped crystals missed measurements by more, nearly always falling short, and sometimes had the wrong sign.", "Doping only moves the Fermi level in the static crystal's bands, which is crude at 10²¹ per cm³. Phonon drag and polarons are left out, and whether the crystal can be so doped or so heated isn't calculated.", "The remaining notes are on the crystal's structure and ground state.", "The gap in r²SCAN+rVV10 is typically 20 to 30% too narrow, by our tests.", "With spin–orbit coupling a gap in r²SCAN+rVV10 is usually too narrow, so it needn't be nearer the real one than the gap without."], "caution": "Some of these results are doubtful; see the notes after them.", "structure": {"cell": {"a": 6.237, "b": 7.841, "c": 6.446}, "sites": [["K", "4c", 0, 0.3723, 0.25], ["Au", "4a", 0, 0, 0], ["S", "4c", 0, 0.7872, 0.25]], "relaxed_in": "r²SCAN+rVV10", "starting_structure": "a measured one from the Crystallography Open Database"}, "values": {"net_doping_per_cm3": [1e+18, 1e+19, 1e+20, 1e+21], "seebeck_coefficient_microvolt_per_K": {"300 K": [532, 337, 171, 84], "600 K": [679, 482, 293, 138], "900 K": [750, 552, 357, 177]}, "seebeck_coefficient_with_scattering_by_density_of_states_microvolt_per_K": {"300 K": [448, 254, 80, 14], "600 K": [564, 367, 178, 55], "900 K": [649, 451, 259, 114]}, "seebeck_coefficient_by_axis_microvolt_per_K": {"a": {"300 K": [510, 314, 140, 35], "600 K": [620, 423, 232, 70], "900 K": [678, 480, 284, 100]}, "b": {"300 K": [545, 351, 195, 88], "600 K": [688, 490, 299, 119], "900 K": [728, 530, 333, 135]}, "c": {"300 K": [538, 343, 178, 91], "600 K": [693, 496, 307, 153], "900 K": [767, 569, 374, 194]}}, "conductivity_over_relaxation_time_1e18_per_ohm_m_s": {"300 K": [0.026, 0.26, 2.3, 16], "600 K": [0.018, 0.18, 1.7, 14], "900 K": [0.014, 0.14, 1.4, 12]}, "conductivity_over_relaxation_time_by_axis_1e18_per_ohm_m_s": {"a": {"300 K": [0.019, 0.19, 1.6, 5.9], "600 K": [0.0097, 0.096, 0.87, 4.5], "900 K": [0.0056, 0.056, 0.52, 3.3]}, "b": {"300 K": [0.0097, 0.097, 0.91, 8.3], "600 K": [0.0079, 0.079, 0.77, 6.4], "900 K": [0.006, 0.06, 0.59, 4.9]}, "c": {"300 K": [0.048, 0.48, 4.5, 32], "600 K": [0.037, 0.37, 3.5, 30], "900 K": [0.031, 0.31, 3.1, 28]}}, "fermi_level_below_the_valence_band_top_eV": {"300 K": [-0.09, -0.03, 0.05, 0.16], "600 K": [-0.26, -0.14, -0.02, 0.14], "900 K": [-0.47, -0.29, -0.11, 0.1]}, "conductivity_mass_in_electron_masses": {"300 K": [1.1, 1.1, 1.2, 1.8], "600 K": [1.6, 1.6, 1.6, 2.1], "900 K": [2.0, 2.0, 2.0, 2.3]}, "seebeck_mass_in_electron_masses": {"300 K": [1.3, 1.4, 1.6, 2.9], "600 K": [2.1, 2.1, 2.2, 2.7], "900 K": [2.4, 2.4, 2.5, 2.6]}, "highest_power_factor_over_relaxation_time_1e10_W_per_m_K2_s": {"300 K": 11, "600 K": 26, "900 K": 38}, "doping_at_that_power_factor_per_cm3": {"300 K": 7e+20, "600 K": 9e+20, "900 K": 1e+21}, "seebeck_coefficient_at_that_power_factor_microvolt_per_K": {"300 K": 98, "600 K": 148, "900 K": 177}, "with_a_coefficient_of_at_least_100_microvolt_per_K": {"highest_power_factor_over_relaxation_time_1e10_W_per_m_K2_s": {"300 K": 11}, "doping_at_that_power_factor_per_cm3": {"300 K": 7e+20}, "seebeck_coefficient_at_that_power_factor_microvolt_per_K": {"300 K": 100}}, "gap_of_these_bands_eV": 2.83}, "ground_state": {"method": "r²SCAN+rVV10", "program": "dft", "energy_above_hull_meV_per_atom": 0, "magnetic_order": "none"}, "notes_on_the_results": {"notes": ["The bands are r²SCAN's, corrected by a fit to HSE06's own levels at 48 k-points. Near the edges the fit misses a point that is left out of it by about 1 meV, on average.", "The bands have a gap of 2.83 eV, against a gap of 2.26 eV in r²SCAN with spin–orbit coupling.", "Within 0.3 eV of their top, the valence bands have maxima at the zone-boundary point k = (0, 1, 0) (one valley) and at the zone-boundary point k = (0.5, 0.5, 0) (2 valleys, 0.11 eV lower). Here k is in the reciprocal axes of the conventional cell. Valleys with a barrier of under 15 meV between them count as one.", "The highest power factor is sought among the dopings of 10¹⁷ to 10²¹ per cm³ that give the coefficient the carriers' own sign, and leave the Fermi level within 0.5 eV of the gap. At 900 K it is still rising at one of those limits. At 300 K its coefficient is under 100 μV/K in size, so the carriers' own conduction of heat would leave a poor thermoelectric.", "The remaining notes are on the crystal's structure and ground state.", "Only estimates put some other structures of this formula higher, so one may still be lower. They rest partly on a stored DFT result in the DFT code's r²SCAN, shifted by a fit to the scale of the DFT code's r²SCAN+rVV10, and partly on a structure that a learned potential relaxed, and DFT didn't."]}, "run_times": {"this_property": ["r²SCAN single point, 2 runs (6 atoms): 5 s (60 k-points) and 7 s (240 k-points) on 4 vCPUs (AMD EPYC).", "r²SCAN single point with band energies, 3 runs (6 atoms, 60 k-points): from 5 s (bands at 10 k-points) to 11 s (bands at 79 k-points) on 4 vCPUs (AMD EPYC), summing to 22 s.", "r²SCAN+SOC single point with band energies, 3 runs (6 atoms, 60 k-points): from 10 s (bands at 48 k-points) to 16 s (bands at 130 k-points) on 16 vCPUs (AMD EPYC), summing to 39 s.", "r²SCAN+SOC single point with band energies, 3 runs (6 atoms, 60 k-points): from 12 s (bands at 4 k-points) to 15 s (bands at 12 k-points) on 4 vCPUs (AMD EPYC), summing to 41 s.", "Gaussian-process model of a hybrid's correction to the bands, 3 runs: 1 s each on 4 vCPUs (AMD EPYC), summing to 3 s.", "HSE06+SOC single point with band energies, 2 runs (6 atoms, 45 k-points, light settings): 56 s (bands at 16 k-points) and 63 s (bands at 20 k-points) on 16 vCPUs (AMD EPYC).", "BoltzTraP2, band interpolation and Boltzmann transport (6 atoms, 5 bands, 231 irreducible k-points): 5 s on 4 vCPUs (AMD EPYC).", "BoltzTraP2, band interpolation and search for valleys (6 atoms, 5 bands, 231 irreducible k-points): 3 s on 4 vCPUs (AMD EPYC).", "Together these used 48 vCPU-minutes."]}}